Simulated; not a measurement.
{"formula": "Sc9ZrAl2", "space_group": "P4/mmm", "property": "altermagnetism and spin splitting", "method": {"name": "r²SCAN", "program": "dft", "known_error": "Its classing of a given order agreed with a second analysis for all 137 antiferromagnets in our tests, so it is as sure as the calculated order and structure."}, "notes": ["The remaining notes are on the crystal's structure and ground state.", "r²SCAN can give a metal moments that are too large, or that the real one lacks, and can choose the wrong order."], "values": {"is_altermagnet": false, "largest_spin_moment_within_a_sphere_μB": 0.51}, "structure": {"cell": {"a": 4.496, "c": 13.483}, "sites": [["Sc", "1a", 0, 0, 0], ["Sc", "2e", 0, 0.5, 0.5], ["Sc", "2g", 0, 0, 0.3396], ["Sc", "4i", 0, 0.5, 0.1717], ["Zr", "1c", 0.5, 0.5, 0], ["Al", "2h", 0.5, 0.5, 0.3368]], "relaxed_in": "r²SCAN", "starting_structure": "a calculated one from the Alexandria database"}, "ground_state": {"method": "r²SCAN", "program": "dft", "energy_above_hull_meV_per_atom": 58, "magnetic_order": "antiferromagnetic"}, "notes_on_the_results": {"notes": ["In the calculated order, spins are parallel out to 3.19 Å, and opposed in all of the Sc3–Sc3 pairs at 4.32 Å and in none at 4.50 Å. An element's sites are numbered as they come in the structure. The real crystal's pattern can be another.", "It isn't an altermagnet, since an inversion takes one spin's atoms to the other's, which makes the two spins' bands the same at every k-point. None of the orders that were searched is one."]}}